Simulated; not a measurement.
{"material": "amorphous Co₇₄B₂₁Cr₅", "nominal_atomic_percent": {"B": 21.0, "Co": 74.0, "Cr": 5.0}, "how_its_cells_were_made": "The learned potential PET-OMat-S 1.0 cooled 4 melts of about 100 atoms (starting temperature 2500 to 2700 K) at 68 to 74 K/ps, with its pressure corrected to DFT's, to 45% of their starting temperature, and then to 300 K in a few ps. VASP, in r²SCAN at one k-point, with collinear spin from a ferromagnetic start, then relaxed each glass's atoms and volume at 0 K. So fast a quench leaves more disorder than a real glass has, and the composition may really crystallise or unmix.", "cell": "Number 4 of 4. One cell's values scatter about the glass's.", "atoms_in_the_cell": {"B": 21, "Co": 75, "Cr": 5}, "structure": {"method": "A learned potential's quench, relaxed in r²SCAN by VASP.", "cubic_cell_side_angstrom": 9.966, "positions_angstrom": {"B": [[5.56, 1.1, 2.45], [9.61, 3.16, 7.22], [7.8, 0.83, 7.95], [3.54, 2.51, 6.7], [2.09, 5.09, 5.76], [9.09, 7.14, 7.49], [5.01, 5.85, 7.99], [3.2, 5.37, 2.51], [7.89, 1.63, 4.56], [5.92, 4.66, 0.99], [8.27, 2.79, 1.46], [2.65, 8.18, 8.27], [8.34, 8.57, 3.32], [0.67, 3.61, 3.4], [0.01, 0.4, 0.2], [7.11, 5.95, 0.89], [1.03, 7.6, 0.92], [0.22, 4.9, 9.64], [5.25, 2.81, 7.34], [5.08, 8.32, 0.46], [2.36, 1.22, 2.16]], "Co": [[1.39, 9.46, 1.77], [1.29, 9.01, 9.44], [5.51, 4.02, 9.0], [1.42, 4.47, 7.77], [1.69, 5.71, 1.15], [5.25, 0.33, 4.48], [2.77, 3.45, 4.84], [7.33, 4.48, 2.45], [6.35, 8.87, 2.67], [7.61, 9.71, 4.74], [4.03, 1.79, 0.99], [9.91, 0.72, 8.13], [0.26, 7.37, 2.79], [8.94, 8.53, 9.05], [3.13, 7.63, 0.35], [1.85, 3.57, 0.08], [0.99, 0.02, 5.73], [3.47, 2.66, 8.68], [8.95, 9.03, 1.44], [1.49, 2.26, 6.96], [2.39, 0.32, 7.75], [9.11, 6.47, 0.4], [9.33, 7.9, 5.03], [4.04, 9.44, 2.05], [6.37, 4.62, 6.92], [1.29, 1.77, 3.99], [3.86, 4.5, 6.93], [4.78, 4.02, 2.95], [2.31, 3.43, 2.34], [6.42, 2.53, 3.68], [6.59, 9.29, 8.62], [0.4, 3.77, 5.42], [9.77, 4.32, 1.65], [8.41, 9.15, 6.86], [1.77, 7.56, 4.88], [6.28, 2.64, 1.19], [3.96, 4.34, 0.83], [9.79, 2.91, 9.27], [4.44, 8.09, 4.24], [6.76, 7.42, 4.42], [5.25, 6.61, 6.17], [9.01, 5.34, 4.11], [8.99, 5.05, 7.96], [8.16, 1.17, 0.01], [2.46, 9.53, 3.84], [0.82, 8.29, 7.16], [1.87, 1.27, 0.04], [2.7, 7.36, 2.66], [3.19, 5.55, 9.02], [8.85, 2.91, 3.51], [4.61, 7.86, 8.24], [7.86, 6.22, 6.05], [6.34, 5.03, 4.52], [5.34, 6.3, 9.88], [4.64, 0.7, 7.2], [7.12, 6.8, 8.27], [7.96, 3.62, 5.64], [5.02, 3.08, 5.35], [3.09, 1.06, 5.46], [1.44, 5.41, 3.74], [3.4, 8.75, 6.24], [3.89, 9.88, 9.47], [2.74, 6.62, 6.91], [0.38, 6.06, 6.17], [9.2, 1.52, 5.99], [7.06, 7.91, 0.53], [3.85, 1.84, 3.39], [1.03, 6.65, 8.87], [9.8, 9.95, 3.64], [7.73, 2.87, 7.96], [7.73, 0.93, 2.47], [7.98, 6.75, 2.55], [7.84, 4.25, 0.01], [6.03, 0.17, 0.78], [6.69, 1.43, 6.27]], "Cr": [[5.92, 1.63, 8.95], [0.22, 1.85, 1.76], [3.81, 5.7, 4.57], [6.0, 8.78, 6.33], [5.24, 6.54, 2.3]]}}, "density": {"method": "The volume that VASP's r²SCAN gave after the learned potential's quench.", "known_error": "Against 31 measured amorphous metals it was 3% high on average, and its root-mean-square error in a change was 9%.", "g_per_cm3": 8.23}}